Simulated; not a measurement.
{"material": "amorphous SiO₂/largely crystalline HfO₂ with an oxide layer of 50% Ca and 50% Po", "family": "dipole layers between amorphous silica and largely crystalline hafnia", "design": {"dopant": "Ca", "codopant": "Po", "share": 50}, "added_cations_1e14_per_cm2": {"Ca": 3.63, "Po": 3.63}, "method": "Learned potentials made this structure. NEP89 quenched the two films, and PET-MAD relaxed them, and then, with every mass set to 25 u, melted the middle of the stack at 5000 K, held it at 3200 K for 4.5 ps, cooled it to 1400 K in 9 ps and then to 100 K, and relaxed it. r²SCAN in our DFT code at 500 eV (PAW, Γ point, dipole correction) then relaxed it for up to 12 steps, towards 0.12 eV/Å. Atoms tagged 0 stayed where the potentials put them, and those tagged 2 moved as one body. The undoped stacks' and crystalline oxides' values were calculated beforehand in our DFT code, with the same PAW files. A threshold shift is the vacuum step of a blank, which is the same stack with a layer of HfO₂, less this stack's.", "check_against_measurements": {"summary": "This method missed its check against measured shifts twice. At first, against the stack with no layer, only three of La, Al, Y, Mg and Sc had the right sign, where four were asked. The blank was brought in after that, and Ti, Ta, Sr and three lanthanides were tried, the last with Y standing in for them in the melt. Differences between layers were then 0.32 V off (root mean square), where 0.25 was allowed and predicting no change gives 0.44. Against the blank, ten of the 11 shifts were too negative, and two of the three measured as positive weren't reproduced. The most negative shift was about twice the largest reported for it, and for the four new elements with negative measured shifts, differences were no better than predicting none. So the check supports a large change's direction, and not its size. Most measured doses are unknown, and two values are inferred from abstracts. The other elements, and the gap, thickness and energy, are unchecked.", "properties": {"threshold shift": {"bar": "missed, with differences between layers 0.32 V off, where 0.25 was allowed and predicting no change gives 0.44, and two of three measured positive shifts not reproduced", "least_change_taken_as_resolved": "0.75 V"}}}, "limits": "There is no silicon channel, gate metal or fixed charge, and the layer was put at the interface by hand. The potentials have no explicit long-range electrostatics. PET-MAD's energies favour large dipoles more than r²SCAN's do, so it probably exaggerates differences between layers. The slab's free faces can set its gap. The melt's height is fixed by an assumed volume for each oxide, which the added thickness mostly repeats.", "zero_of_the_shifts": "The blank only adds HfO₂ to HfO₂, which should shift nothing, yet its vacuum step lies 0.26 ± 0.05 V from that of the stack with no layer, for an unknown cause. So the zero of these shifts is unsure by about that much, and those from the blank were mostly more negative than the measured ones.", "cells": 127, "threshold_shift_V": {"mean": -0.968, "standard_error": 0.074}, "added_thickness_angstrom": {"mean": 2.6, "standard_error": 0.022}, "slab_gap_r2SCAN_plus_HSE06_opening_eV": {"mean": 3.814, "standard_error": 0.067}, "energy_per_cation_from_crystalline_oxide_eV": {"mean": -0.422, "standard_error": 0.034}, "single_cells_shifts_V": [-1.42, -0.83, 1.07, -2.81, -1.64, 0.13, -0.76, -1.97, -1.98, -1.17, -0.56, 0.67, -1.09, -1.37, -1.62, -1.83, -1.17, -0.84, -0.37, -1.04, -0.94, -1.89, -0.66, -1.41, -1.22, 0.12, -1.04, -2.15, 0.05, 0.31, -1.03, -1.38, -0.49, 0.13, 0.5, -1.3, -0.77, -0.31, -0.77, -0.44, -1.03, -1.45, -0.6, -1.26, 0.43, 0.07, 0.41, -0.96, -1.49, 0.25, -2.22, -0.84, -1.09, -0.17, -0.23, -1.38, -1.26, -1.99, -2.75, -1.01, -1.97, 0.23, -0.14, -1.27, -1.7, -1.79, -0.78, -2.04, -0.48, -1.22, -1.16, -0.29, -0.03, -1.45, -1.61, -1.02, -1.92, -1.12, -1.28, -1.08, 0.16, -1.29, -0.89, -2.09, -1.3, -0.92, -0.1, -0.48, -2.92, -0.0, -3.38, -0.23, -1.48, -1.6, -2.15, -2.47, -0.77, -1.46, 0.21, -1.07, -1.26, 0.63, -0.43, -0.29, -1.39, -1.47, 0.02, -0.41, -0.88, -2.28, -0.91, -1.83, -0.8, -0.71, -0.93, 0.11, 0.55, -2.81, -1.1, -0.8, -0.44, -0.5, -1.07, -0.55, -1.52, -0.88, -0.73], "report": "Means over 127 cells, each ± its standard error. Learned potentials melted, quenched and relaxed them, and r²SCAN relaxed their middles further.\nLeft out: 1 because an atom of the melt reached an outer face.\nThreshold shift from the blank: −0.97 ± 0.07 V. Single cells scatter by 0.83 V, with quartiles of −1.45, −1.02 and −0.43 V.\nThat is a dipole of −0.35 ± 0.03 D for each added cation, counted positive where the hafnia's side is positive.\nFrom the stack with no layer, the shift would be −0.71 ± 0.08 V. The check against measurements didn't settle which zero is better.\nFormal ionic charges on the same atoms, with no electronic screening, would give −5.75 ± 0.47 V from the blank.\nIn 4 of the cells, HSE06 at fixed atoms moves the shift by −0.05 ± 0.05 V. That isn't included.\nNo measured shift was compared for Ca.\nNo measured shift was compared for Po.\nCa: effective coordination number 5.0, with Ca–O bonds of 2.35 Å. Of its oxygens, 45% also bind Si and 57% Hf. Its depths have a standard deviation of 2.3 Å.\nPo: effective coordination number 3.7, with Po–O bonds of 2.09 Å. Of its oxygens, 44% also bind Si and 45% Hf. Its depths have a standard deviation of 1.9 Å.\nAgainst the stack with no layer, Si–O–Si bridges change by −2.8 ± 0.2 a cell, and oxygens on just one Si by +5.8 ± 0.4. Against the blank, whose HfO₂ itself opens about two bridges, they change by −0.8 ± 0.2 and +1.7 ± 0.4.\nThickness added to the stack with no layer: +2.60 ± 0.02 Å. The melt was held 2.57 Å taller, by an assumed 35.4 Å³ for each added cation with its oxygen, so this thickness mostly repeats an input.\nGap of the whole slab: 3.81 ± 0.07 eV, against 5.09 in the blank. It is r²SCAN's mean of 2.89 eV, plus the 0.92 eV that HSE06 adds in 4 of the cells.\nIn r²SCAN the highest filled state lies 94% on O, with 44% in the two unmelted outer layers. In r²SCAN the lowest empty state lies 48% on O, 46% on Po, with 2% in the two unmelted outer layers. A state's shares are as our DFT code divides it among the atoms, and another division would give other shares.\nEnergy to take in a cation from CaO (space group 225, relaxed in r²SCAN in VASP) and PoO₂ (space group 225, relaxed in r²SCAN in VASP): −0.42 ± 0.03 eV. It includes what the fast quench leaves in the glass.\nr²SCAN's root mean square force on the melted atoms was 0.40 eV/Å before it relaxed them. The largest force left in a cell has a median of 0.11 eV/Å, and is at most 2.32.", "run_times": ["melt and quench of 2 cells with the learned potential PET-MAD, 64 runs (164 atoms): 1,978 to 8,835 s each on 4 vCPUs (AMD EPYC, Intel Xeon).", "r²SCAN relaxation in our DFT code, 127 runs (164 atoms): 495 to 2,556 s each on 16 vCPUs (AMD EPYC, Intel Xeon).", "HSE06 single point in our DFT code, 4 runs (164 atoms): 1,406 to 2,789 s each on 16 vCPUs (Intel Xeon)."]}